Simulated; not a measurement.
{"formula": "AgInS2", "space_group": "R3m", "property": "band gap", "method": {"name": "HSE06, without phonons or spin–orbit coupling, but for the values that name the coupling", "program": "dft", "known_error": "In our tests on 80 compounds of Cu or Ag, HSE06 missed the measured gap by 0.35 eV on average, and was usually too narrow."}, "notes": ["HSE06's band edges were sought on its k-mesh, at points where the ground state's bands lie at or near their edges, and where its own levels pointed to a narrower gap. So a place that symmetry doesn't fix is usually taken from those bands, and is only rough.", "Coordinates of k are in the reciprocal axes of the conventional cell."], "structure": {"cell": {"a": 3.825, "c": 20.758}, "sites": [["Ag", "3a", 0, 0, 0], ["In", "3a", 0, 0, 0.1519], ["S", "3a", 0, 0, 0.4098], ["S", "3a", 0, 0, 0.8832]], "relaxed_in": "r²SCAN", "starting_structure": "a calculated one from the Materials Project"}, "values": {"band_gap_eV": 1.5, "gap_type": "indirect", "valence_top_at": "near k = (0, 0.2, 1)", "conduction_bottom_at": "Γ", "least_direct_gap_eV": 1.78, "least_direct_gap_at": "Γ", "band_gap_with_spin_orbit_eV": 1.48}, "measured": ["Measured on AgInS2 (tetragonal chalcopyrite, I-42d): band gap 1.87 eV.", "Measured on AgInS2 (phase not stated): band gap 1.87 eV (approximate).", "Measured on AgInS2 (chalcopyrite, I-42d): band gap 1.87 eV (direct).", "Measured on AgInS2 (chalcopyrite, I-42d): band gap 1.9 eV."], "ground_state": {"method": "r²SCAN", "program": "dft", "energy_above_hull_meV_per_atom": 59, "band_gap_eV": 1.01, "magnetic_order": "none"}, "notes_on_the_results": {"notes": ["The gap with spin–orbit coupling is HSE06's, less the 0.02 eV that the coupling takes from the gap in r²SCAN on this structure.", "The remaining notes are on the crystal's structure and ground state.", "The crystal lies 59 meV per atom above another structure of this formula, a measured one (COD 1509402) in space group I-42d."]}, "run_times": {"this_property": ["HSE06 single point with band energies (4 atoms, 196 k-points, bands at 4 k-points): 18 s on 16 vCPUs (AMD EPYC).", "r²SCAN+SOC single point with band energies (4 atoms, 108 k-points, with a search for the band edges over many further k-points): 10 s on 16 vCPUs (AMD EPYC).", "Together these used 7.5 vCPU-minutes.", "Of these, the runs added for a study of the band edges with spin–orbit coupling (methods run: r²SCAN+SOC) used 2.7 vCPU-minutes.", "A calculation may also rest on runs that weren't added for it."]}}